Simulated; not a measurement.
{"material": "amorphous SiO₂/largely crystalline HfO₂ with an oxide layer of 50% Ra and 50% Zr, at 10.9×10¹⁴ cations/cm²", "family": "thinner and thicker dipole layers between amorphous silica and largely crystalline hafnia", "design": {"dopant": "Ra", "codopant": "Zr", "share": 50, "cations": 12}, "added_cations_1e14_per_cm2": {"Ra": 5.44, "Zr": 5.44}, "method": "Learned potentials made this structure. NEP89 quenched the two films, and PET-MAD relaxed them, and then, with every mass set to 25 u, melted the middle of the stack at 5000 K, held it at 3200 K for 4.5 ps, cooled it to 1400 K in 9 ps and then to 100 K, and relaxed it. r²SCAN at 500 eV (PAW, Γ point, dipole correction) then relaxed it for up to 12 steps, towards 0.12 eV/Å. Atoms tagged 0 stayed where the potentials put them, and those tagged 2 moved as one body. The undoped stacks' and crystalline oxides' values were calculated beforehand in the DFT code, with the same PAW files. A threshold shift is the vacuum step of a blank, which is the same stack with a layer of HfO₂, less this stack's. The blank's layer has as many cations as this one. What HSE06 adds to the blank is taken from a blank with eight. No cell was tested for whether bonds still join the silica to the hafnia.", "check_against_measurements": "At this dose the method failed its check. With La, Al and Y, mean shifts from the blank were 0.37 V off, where predicting no shift gives 0.29, though the three came out in the measured order. From the stack with no layer, which wasn't the check's zero, they were 0.20 V off. The measured values were interpolated or scaled from other doses, and the other elements and quantities are unchecked at this one. No measured shift was compared for Ra. No measured shift was compared for Zr.", "limits": "There is no silicon channel, gate metal or fixed charge, and the layer was put at the interface by hand. The potentials have no explicit long-range electrostatics. PET-MAD's energies favour large dipoles more than r²SCAN's do, so it probably exaggerates differences between layers. The slab's free faces can set its gap. The melt's height is fixed by an assumed volume for each oxide, which the added thickness mostly repeats.", "note": "This is one small glass. Its step scatters from glass to glass by 0.6 to 1.2 V, depending on the layer, so only the mean of many is a prediction. A state's shares are as the DFT code divides it among the atoms, and another division would give other shares.", "zero_of_the_shifts": "The blank only adds HfO₂ to HfO₂, which should shift nothing, yet its vacuum step lies 0.41 ± 0.05 V from that of the stack with no layer, for an unknown cause. So the zero of these shifts is unsure by about that much, and those from the blank were mostly more negative than the measured ones.", "threshold_shift_of_all_cells_V": {"mean": -0.946, "standard_error": 0.072, "cells": 127, "mean_from_the_stack_with_no_layer": -0.534}, "r2SCAN": {"vacuum_step_hafnia_less_silica_eV": 0.636, "slab_gap_eV": 2.738, "highest_filled_state_shares": {"O": 0.92, "Si": 0.0, "Hf": 0.03, "Ra": 0.05, "Zr": 0.0}, "lowest_empty_state_shares": {"O": 0.49, "Si": 0.05, "Hf": 0.01, "Ra": 0.32, "Zr": 0.13}, "threshold_shift_V": -2.66, "largest_force_left_eV_per_angstrom": 0.11, "dopants": {"Ra": {"effective_coordination_number": 5.36, "oxygen_bond_angstrom": 2.731, "share_of_its_oxygens_on_Si": 0.34, "share_of_its_oxygens_on_Hf": 0.48}, "Zr": {"effective_coordination_number": 4.76, "oxygen_bond_angstrom": 2.045, "share_of_its_oxygens_on_Si": 0.52, "share_of_its_oxygens_on_Hf": 0.22}}, "Si_O_Si_bridges": 42, "oxygens_on_one_Si": 12, "O_O_bonds": 0}, "structure_from_the_learned_potentials": {"cell_angstrom": [10.5, 10.5, 31.0], "elements": "O Si Si Si O O O Si O O O O O O O Si O O Si Si O O Si O O Si O O Si O Si O Si O Si O O O Si O O O O O Si Si O O O Si O O O O Si O O Si O O O O O Si O Si O Si Si Si O O O O O Hf O Hf O O Hf Hf Hf Hf Hf O O O Hf O O O O Hf O Hf O O O O O O O O O O O O O Hf O Hf Hf O Hf Hf O O O O Hf Hf O O O Hf O O Hf O Hf Hf Hf O O O Hf O O O O Hf O O Ra O Ra O Zr O O Ra O O Zr Zr O O O O O O Ra Zr O O Ra O Zr O Zr O O Ra", "tags": "111010100110101011000100100011101000011111101111011010101000010100111010111121111111212121222221221212221222122122211111211122211122221122122121111111111111111111111111111111", "positions_angstrom": [[10.004, 8.489, 12.794], [6.512, 0.31, 12.155], [3.157, 6.784, 10.201], [6.634, 8.382, 7.352], [6.116, 2.176, 15.348], [3.826, 2.789, 8.667], [7.416, 10.405, 13.431], [9.465, 2.589, 8.119], [0.504, 2.255, 7.656], [0.442, 8.552, 10.37], [9.84, 0.259, 11.225], [0.215, 10.23, 7.613], [5.169, 1.028, 12.69], [9.564, 5.928, 5.932], [7.351, 1.13, 11.07], [0.152, 10.073, 5.978], [9.144, 2.501, 12.394], [5.721, 4.714, 11.365], [8.408, 1.641, 5.683], [4.251, 2.934, 7.127], [5.741, 6.997, 7.354], [3.506, 2.332, 11.234], [5.97, 5.375, 7.274], [7.142, 5.053, 6.211], [8.386, 8.61, 10.83], [5.689, 0.572, 5.945], [8.088, 7.968, 6.808], [10.138, 7.206, 8.243], [9.826, 9.164, 11.362], [4.35, 3.608, 13.325], [5.794, 5.558, 9.984], [8.391, 1.663, 7.317], [2.708, 2.551, 9.848], [6.766, 9.087, 8.794], [2.854, 0.858, 5.99], [1.548, 0.157, 5.318], [4.211, 0.313, 5.275], [1.695, 1.256, 9.735], [0.518, 7.178, 9.53], [6.538, 6.948, 10.425], [4.298, 5.889, 9.523], [0.058, 5.887, 10.463], [1.703, 3.813, 10.071], [4.683, 4.481, 6.828], [1.186, 4.887, 11.163], [2.073, 0.17, 14.401], [6.547, 10.062, 16.029], [9.277, 2.354, 9.713], [3.076, 2.492, 6.065], [5.162, 4.985, 12.87], [0.689, 4.433, 12.615], [6.43, 4.784, 8.71], [2.057, 7.034, 9.065], [9.149, 4.119, 7.723], [6.884, 8.535, 10.299], [2.651, 0.53, 7.601], [3.744, 8.102, 10.892], [9.586, 7.378, 6.709], [9.504, 0.503, 5.284], [8.792, 3.213, 5.284], [6.974, 1.133, 5.094], [6.415, 5.167, 13.834], [6.045, 9.573, 6.439], [3.96, 2.103, 12.738], [5.433, 1.809, 6.981], [8.686, 4.574, 6.229], [2.176, 0.135, 15.998], [6.971, 9.372, 14.652], [8.936, 1.601, 11.093], [1.196, 0.878, 8.234], [4.231, 6.301, 13.151], [10.424, 8.464, 5.812], [4.261, 3.36, 19.731], [7.221, 3.482, 17.441], [7.104, 5.012, 19.97], [8.54, 6.534, 20.558], [10.24, 1.313, 24.091], [3.498, 4.041, 21.659], [3.437, 8.406, 20.173], [4.943, 7.993, 22.312], [5.189, 1.304, 20.366], [10.101, 3.988, 21.794], [10.25, 9.227, 21.785], [6.762, 9.199, 21.793], [6.74, 5.092, 25.479], [1.593, 3.031, 21.889], [4.991, 9.044, 25.844], [5.182, 5.213, 21.86], [4.991, 7.676, 24.373], [0.464, 0.175, 14.145], [3.236, 3.842, 23.893], [6.74, 6.56, 24.085], [10.243, 3.841, 23.896], [10.239, 5.09, 25.482], [3.238, 1.312, 24.088], [8.499, 1.219, 20.501], [4.987, 3.795, 25.844], [1.492, 9.041, 25.845], [4.962, 6.189, 18.754], [10.239, 6.56, 24.089], [5.045, 10.444, 21.878], [1.492, 3.794, 25.856], [1.489, 0.983, 25.906], [8.49, 0.987, 25.905], [6.863, 2.545, 20.221], [8.486, 6.239, 25.903], [6.747, 3.839, 23.896], [4.991, 0.985, 25.898], [10.36, 5.393, 20.433], [4.99, 2.426, 24.372], [6.747, 9.089, 23.89], [1.276, 1.424, 20.444], [1.489, 7.675, 24.371], [1.489, 6.237, 25.903], [8.49, 7.678, 24.371], [5.677, 4.394, 18.669], [5.028, 2.625, 22.15], [1.198, 1.638, 18.36], [8.499, 2.605, 22.222], [1.483, 8.09, 22.201], [10.24, 10.338, 25.476], [3.162, 9.514, 21.823], [3.197, 0.786, 20.234], [10.043, 2.696, 20.241], [3.242, 6.561, 24.089], [6.742, 10.341, 25.475], [10.242, 9.09, 23.889], [10.258, 0.123, 20.172], [6.814, 3.949, 21.762], [8.438, 5.155, 22.115], [1.489, 2.428, 24.38], [8.492, 2.43, 24.378], [3.239, 10.337, 25.475], [8.495, 3.795, 25.855], [8.484, 10.411, 22.027], [9.808, 8.12, 20.155], [3.239, 5.09, 25.48], [6.744, 1.312, 24.086], [5.469, 1.223, 18.227], [4.992, 6.237, 25.906], [8.493, 9.044, 25.846], [4.67, 6.849, 20.633], [3.239, 9.089, 23.888], [6.854, 10.457, 20.095], [2.099, 5.141, 14.669], [5.974, 9.409, 11.404], [1.401, 7.212, 19.075], [8.738, 1.102, 18.209], [4.223, 8.32, 12.812], [8.199, 8.347, 14.944], [1.434, 0.13, 22.017], [9.653, 4.2, 17.991], [0.622, 2.601, 15.723], [0.34, 6.902, 15.007], [9.658, 2.36, 14.386], [6.55, 4.005, 15.55], [4.955, 4.488, 16.651], [2.828, 1.516, 13.747], [8.836, 1.151, 15.674], [2.925, 5.685, 20.771], [2.442, 5.914, 11.391], [5.736, 8.54, 14.027], [7.692, 8.57, 18.038], [10.191, 8.7, 14.855], [6.689, 7.687, 20.398], [10.277, 9.344, 16.788], [3.406, 2.111, 17.033], [8.752, 6.42, 18.465], [0.036, 0.81, 16.979], [8.498, 7.88, 22.275], [7.044, 1.327, 17.03], [8.659, 3.984, 14.957], [2.775, 9.349, 13.674], [8.839, 5.916, 12.913]]}, "structure_after_r2SCAN": {"cell_angstrom": [10.5, 10.5, 31.0], "elements": "O Si Si Si O O O Si O O O O O O O Si O O Si Si O O Si O O Si O O Si O Si O Si O Si O O O Si O O O O O Si Si O O O Si O O O O Si O O Si O O O O O Si O Si O Si Si Si O O O O O Hf O Hf O O Hf Hf Hf Hf Hf O O O Hf O O O O Hf O Hf O O O O O O O O O O O O O Hf O Hf Hf O Hf Hf O O O O Hf Hf O O O Hf O O Hf O Hf Hf Hf O O O Hf O O O O Hf O O Ra O Ra O Zr O O Ra O O Zr Zr O O O O O O Ra Zr O O Ra O Zr O Zr O O Ra", "tags": "111010100110101011000100100011101000011111101111011010101000010100111010111121111111212121222221221212221222122122211111211122211122221122122121111111111111111111111111111111", "positions_angstrom": [[10.159, 8.611, 12.711], [6.771, 0.284, 12.216], [3.23, 6.77, 10.307], [6.634, 8.382, 7.352], [6.697, 2.177, 15.452], [3.826, 2.789, 8.667], [7.694, 10.359, 13.456], [9.465, 2.589, 8.119], [0.504, 2.255, 7.656], [0.588, 8.486, 10.286], [10.04, 0.245, 10.994], [0.215, 10.23, 7.613], [5.468, 1.079, 12.699], [9.564, 5.928, 5.932], [7.562, 1.061, 11.068], [0.152, 10.073, 5.978], [9.406, 2.39, 12.411], [6.11, 4.672, 11.394], [8.408, 1.641, 5.683], [4.251, 2.934, 7.127], [5.741, 6.997, 7.354], [3.698, 2.214, 11.185], [5.97, 5.375, 7.274], [7.142, 5.053, 6.211], [8.544, 8.6, 10.703], [5.689, 0.572, 5.945], [8.088, 7.968, 6.808], [10.138, 7.206, 8.243], [9.986, 9.166, 11.25], [4.578, 3.624, 13.231], [5.906, 5.534, 10.046], [8.391, 1.663, 7.317], [2.785, 2.523, 9.897], [6.766, 9.087, 8.794], [2.854, 0.858, 5.99], [1.548, 0.157, 5.318], [4.211, 0.313, 5.275], [1.73, 1.273, 9.718], [0.601, 7.084, 9.501], [6.627, 6.96, 10.394], [4.357, 5.77, 9.732], [0.14, 5.817, 10.473], [1.848, 3.808, 10.195], [4.683, 4.481, 6.828], [1.282, 4.88, 11.264], [2.481, 0.196, 14.364], [7.124, 10.075, 16.123], [9.323, 2.41, 9.708], [3.076, 2.492, 6.065], [5.504, 4.943, 12.892], [0.825, 4.355, 12.699], [6.43, 4.784, 8.71], [2.156, 6.895, 9.093], [9.149, 4.119, 7.723], [7.014, 8.528, 10.288], [2.651, 0.53, 7.601], [3.884, 8.102, 10.888], [9.586, 7.378, 6.709], [9.504, 0.503, 5.284], [8.792, 3.213, 5.284], [6.974, 1.133, 5.094], [6.713, 5.075, 13.905], [6.045, 9.573, 6.439], [4.233, 2.114, 12.686], [5.433, 1.809, 6.981], [8.686, 4.574, 6.229], [2.652, 0.168, 15.95], [7.316, 9.337, 14.722], [9.124, 1.577, 11.086], [1.196, 0.878, 8.234], [4.593, 6.281, 13.052], [10.424, 8.464, 5.812], [5.131, 3.314, 19.912], [7.968, 3.483, 17.464], [8.002, 4.96, 20.082], [9.49, 6.51, 20.657], [11.196, 1.279, 24.218], [4.432, 3.999, 21.817], [4.428, 8.351, 20.301], [5.901, 7.953, 22.446], [6.069, 1.271, 20.494], [11.038, 3.938, 21.903], [11.171, 9.203, 21.9], [7.686, 9.166, 21.916], [7.696, 5.058, 25.606], [2.526, 2.977, 21.976], [5.947, 9.01, 25.971], [6.127, 5.164, 22.027], [5.947, 7.642, 24.5], [0.887, 0.197, 14.093], [4.191, 3.807, 24.02], [7.695, 6.525, 24.212], [11.199, 3.807, 24.024], [11.195, 5.056, 25.609], [4.193, 1.278, 24.215], [9.392, 1.178, 20.605], [5.943, 3.76, 25.971], [2.448, 9.006, 25.972], [5.901, 6.138, 18.882], [11.194, 6.526, 24.216], [5.94, 10.407, 21.994], [2.448, 3.759, 25.983], [2.445, 0.949, 26.033], [9.445, 0.953, 26.032], [7.756, 2.512, 20.342], [9.442, 6.204, 26.03], [7.702, 3.805, 24.023], [5.946, 0.951, 26.025], [11.291, 5.335, 20.549], [5.946, 2.392, 24.5], [7.703, 9.055, 24.017], [2.164, 1.378, 20.475], [2.445, 7.641, 24.498], [2.444, 6.203, 26.03], [9.446, 7.643, 24.498], [6.529, 4.308, 18.819], [5.966, 2.578, 22.292], [1.923, 1.571, 18.36], [9.432, 2.561, 22.34], [2.431, 8.054, 22.317], [11.196, 10.303, 25.604], [4.081, 9.45, 21.931], [4.091, 0.75, 20.239], [10.94, 2.659, 20.344], [4.197, 6.527, 24.216], [7.698, 10.306, 25.602], [11.198, 9.055, 24.016], [11.135, 0.101, 20.281], [7.761, 3.917, 21.887], [9.38, 5.117, 22.228], [2.445, 2.394, 24.507], [9.448, 2.396, 24.505], [4.195, 10.302, 25.602], [9.451, 3.761, 25.982], [9.398, 10.387, 22.148], [10.773, 8.08, 20.305], [4.194, 5.055, 25.607], [7.699, 1.277, 24.213], [6.333, 1.255, 18.369], [5.947, 6.203, 26.033], [9.449, 9.009, 25.974], [5.649, 6.786, 20.782], [4.195, 9.054, 24.015], [7.751, 10.416, 20.216], [2.429, 5.114, 14.702], [6.177, 9.373, 11.47], [2.364, 7.078, 19.318], [9.513, 1.122, 18.245], [4.567, 8.309, 12.795], [8.535, 8.27, 14.897], [2.365, 0.094, 22.058], [10.426, 4.121, 18.141], [1.211, 2.742, 15.666], [0.782, 7.037, 14.787], [10.189, 2.542, 14.341], [7.095, 4.007, 15.661], [5.565, 4.368, 16.867], [3.146, 1.566, 13.725], [9.451, 1.294, 15.645], [3.887, 5.644, 20.936], [2.463, 5.985, 11.527], [5.986, 8.592, 14.144], [8.42, 8.525, 18.128], [10.534, 8.787, 14.779], [7.638, 7.65, 20.538], [10.731, 9.438, 16.673], [4.207, 1.924, 17.124], [9.66, 6.423, 18.597], [0.708, 0.87, 16.924], [9.44, 7.856, 22.407], [7.806, 1.344, 17.084], [9.155, 4.112, 14.923], [3.176, 9.394, 13.622], [9.09, 6.045, 13.041]]}, "run_times": ["melt and quench of 2 cells with the learned potential PET-MAD, 64 runs (174 atoms): 2,303 to 6,166 s each on 4 vCPUs (AMD EPYC, Intel Xeon).", "r²SCAN relaxation, 127 runs (174 atoms): 258 to 2,136 s each on 16 vCPUs (AMD EPYC, Intel Xeon).", "HSE06 single point, 4 runs (174 atoms): 678 to 1,135 s each on 16 vCPUs (AMD EPYC)."]}